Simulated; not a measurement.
{"formula": "Fe2Ni", "space_group": "Cmcm", "property": "plasma frequency and Fermi velocity", "method": {"name": "r²SCAN", "program": "The DFT code and BoltzTraP2 26.3.1", "known_error": "In our tests on 28 metals, its plasma frequencies missed the measured ones by 13% in the median and were mostly too high, most of all in the magnets Fe and FeSn, at 1.7 and 2.6 times the measured."}, "notes": ["BoltzTraP2 interpolated the bands from 9027 irreducible k-points. The sums over the Fermi surface are at 300 K, without spin–orbit coupling. The plasma frequency is Drude's, unscreened. All electrons are taken to have one mean free path λ, which isn't calculated. Correlations that make electrons heavier are left out.", "These are the figures of the magnetic order that is given, and can change much with that order.", "The remaining notes are on the crystal's structure and ground state.", "r²SCAN puts the magnetic metals Cr, Fe and Co too low in energy beside many of their compounds, so one that has been made can seem unstable, most of all where that element is among its competing phases.", "r²SCAN can give a metal moments that are too large, or that the real one lacks, and can choose the wrong order."], "structure": {"cell": {"a": 2.683, "b": 12.537, "c": 4.132}, "sites": [["Fe", "4c", 0, 0.0774, 0.25], ["Fe", "4c", 0, 0.745, 0.25], ["Ni", "4c", 0, 0.4077, 0.25]], "relaxed_in": "r²SCAN", "starting_structure": "a calculated one from the Alexandria database"}, "values": {"plasma_frequency_eV": 6.5, "rms_fermi_velocity_1e5_m_per_s": 5.05, "resistivity_times_mean_free_path_1e-16_ohm_m2": 8.56, "lowest_plasma_frequency_eV": 6.32, "highest_plasma_frequency_eV": 6.72, "resistivity_times_mean_free_path_along_best_axis_1e-16_ohm_m2": 7.05, "resistivity_times_mean_free_path_along_worst_axis_1e-16_ohm_m2": 10.2, "spin_polarisation_of_current_percent": 75}, "ground_state": {"method": "r²SCAN", "program": "dft", "energy_above_hull_meV_per_atom": 61, "magnetic_order": "ferromagnetic"}, "notes_on_the_results": {"notes": ["The plasma frequency is 6.72 eV along c, 6.46 along a and 6.32 along b, with a root mean square of 6.50.", "The resistivity times λ is 7.05 × 10⁻¹⁶ Ω m² along c, 9.02 along a and 10.2 along b, with a harmonic mean of 8.56.", "The mean plasma frequency is 6.08 eV for the majority spin and 2.30 eV for the minority spin, which add in squares. In these sums the two spins have 0.14 and 0.60 states per eV and atom, with root-mean-square velocities of 11.0 and 1.98 × 10⁵ m/s. With one relaxation time, the current's spin polarisation is 75%, in favour of the majority spin.", "The remaining notes are on the crystal's structure and ground state.", "Another structure of this formula, one from Alexandria in space group Cmcm too, with much the same sites, lies 24 meV per atom below the crystal."]}, "run_times": {"this_property": ["r²SCAN single point with band energies, 32 runs (6 atoms, 1,296 k-points, spin-polarised): from 9 s (bands at 507 k-points) to 46 s (bands at 320 k-points) on 16 vCPUs, summing to 13 min.", "BoltzTraP2, band interpolation and Boltzmann transport, 3 runs (6 atoms, 14 bands): from 29 s (491 irreducible k-points) to 34 s (212 irreducible k-points) on 4 vCPUs (AMD EPYC), summing to 96 s.", "BoltzTraP2, band interpolation and Boltzmann transport, 2 runs (6 atoms, 14 bands): 70 s (3,546 irreducible k-points) and 5.9 min (9,027 irreducible k-points) on 32 vCPUs (AMD EPYC).", "Together these used 7.5 vCPU-hours."]}}